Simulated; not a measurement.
{"formula": "RbBiCr4O14", "space_group": "P2_1/c", "property": "point defect", "of": {"defect": "Cr vacancy", "site": ["Cr", "4e", 0.2341, 0.0518, 0.6315]}, "method": {"name": "r²SCAN supercell at one k-point, searched from several starting structures in PBEsol, corrected for its size, and set against HSE06's band edges", "program": "VASP 6.6.1, with our DFT code for the band edges and the permittivity, and pydefect 0.10.1 for the correction"}, "notes": ["The band edges are HSE06's, by our DFT code, 3.4 eV apart. Aligned by the mean electrostatic potential, HSE06's valence-band top lies 0.57 eV below r²SCAN's, and its conduction-band bottom 0.41 eV above r²SCAN's, whose gap is 2.44 eV with the supercell's settings. These values leave out spin–orbit coupling, which narrows the ground state's gap by 0.06 eV. Unless it is said below, a deep level stays put while those edges move, so its depth changes by that edge's shift.", "Only the nearest neighbours are listed, so longer bonds may be left out."], "caution": "Some of these results are doubtful; see the notes after them.", "values": {"stable_charges": null, "transition_levels": null, "formation_energy_with_fermi_level_at_valence_band_top_eV": null, "formation_energy_with_fermi_level_in_mid_gap_eV": null}, "structure": {"cell": {"a": 8.88, "b": 17.04, "c": 8.3, "beta": 91.71}, "sites": [["Rb", "4e", -0.0029, 0.1234, 0.2639], ["Bi", "4e", 0.4913, 0.1245, 0.2911], ["Cr", "4e", 0.2341, 0.0518, 0.6315], ["Cr", "4e", 0.2695, 0.7033, 0.8377], ["Cr", "4e", 0.2846, 0.1845, 0.9159], ["Cr", "4e", 0.2984, 0.5589, 0.5871], ["O", "4e", 0.0566, 0.0476, 0.6387], ["O", "4e", 0.1267, 0.7066, 0.9466], ["O", "4e", 0.126, 0.2217, 0.8736], ["O", "4e", 0.1637, 0.5176, 0.4907], ["O", "4e", 0.2243, 0.6444, 0.6706], ["O", "4e", 0.2794, 0.1, 0.4705], ["O", "4e", 0.3035, 0.5369, 0.1335], ["O", "4e", 0.2933, 0.1607, 0.1086], ["O", "4e", 0.308, 0.7071, 0.2755], ["O", "4e", 0.3096, 0.1007, 0.7994], ["O", "4e", 0.3663, 0.5016, 0.7269], ["O", "4e", 0.4099, 0.6643, 0.9348], ["O", "4e", 0.4172, 0.2449, 0.8711], ["O", "4e", 0.4299, 0.5839, 0.4642]], "relaxed_in": "r²SCAN", "starting_structure": "a measured one from the Crystallography Open Database"}, "ground_state": {"method": "r²SCAN", "program": "our DFT code", "energy_above_hull_meV_per_atom": 1, "magnetic_order": "none"}, "notes_on_the_results": {"notes": ["Charges from +2 to −6 were calculated, in a supercell of 160 atoms whose images lie 12.0 Å apart. There, at one mean-value k-point, away from Γ, VASP relaxed 82 defect structures with PBEsol, and then, with r²SCAN, the best at each charge that the defect held. A relaxation stops, often at its first step in the second functional, once it is predicted to gain under 4 meV more in the first or 8 meV in the second, and that gain is counted. One that runs out of steps may have up to 50 meV left. The size correction (after Kumagai and Oba) uses a static permittivity of 8 to 22 by axis. Of three sites it is on the one that is lowest at a charge of −6, by 0.80 and 1.02 eV in PBEsol. Its other charges were started only there, and on another site its levels may differ. Of the four sites that Cr has, only three were calculated.", "The defect's levels aren't settled, since at a charge of −4 a run didn't finish or didn't settle.", "The study goes on without counting those runs of the defect, so none of the numbers below is settled. That leaves no calculated state at a charge of −4, though one there may be stable. It may lie far lower, so any formation energy below may be far too high, and any charge beyond those that were calculated is a guess. As the Fermi level rises through the gap, the defect's charge goes from +2 to +1, then −1, then −3. (+2/+1) lies 0.08 eV above the valence-band top and 3.35 eV below the conduction-band bottom. (+1/−1) lies 1.99 eV above the valence-band top and 1.43 eV below the conduction-band bottom. It takes more than one electron at once (negative U), and there the charge 0 lies 0.46 eV higher. (−1/−3) lies 2.89 eV above the valence-band top and 0.54 eV below the conduction-band bottom. It takes more than one electron at once (negative U), and there the charge −2 lies 0.29 eV higher.", "At a charge of −3, with one unpaired electron and 74% of the atoms' spin on two O, one O atom nearby moves 1.6 Å, and then has 2 Bi at 2.09 Å, while one other O atom moves 1.4 Å, and two O have formed a bond of 1.30 Å. At a charge of −1, with one unpaired electron and 97% of the atoms' spin on three O, one O atom nearby moves 2.3 Å, into the empty site, and then has 2 O at 1.35 Å, while one other O atom moves 1.6 Å. At a charge of +1, with one unpaired electron and 85% of the atoms' spin on two O, one O atom nearby moves 1.5 Å, into the empty site, and then has 1 O at 1.31 Å, while one other O atom moves 1.5 Å, and 4 atoms have between them formed 2 O–O bonds of 1.23 to 1.31 Å. At a charge of +2, one O atom nearby moves 1.8 Å, into the empty site, and then has 2 O at 1.28 Å, while 3 other O atoms move 0.9 to 1.1 Å, and 5 atoms have between them formed 3 O–O bonds of 1.27 to 1.42 Å.", "Formation energy, not settled: 2.32 eV with the Fermi level in mid-gap (0.53 eV at the valence-band top and 0.09 eV at the conduction-band bottom), with a chemical potential, counted from the element at 0 K, of −6.70 eV for Cr, in equilibrium with solid Bi₂Cr₄O₁₅, solid RbCr₃O₈ from the Materials Project and solid RbBiCr₂O₈ from the Materials Project. By these energies the crystal can't form from O₂ at 1000 K and 1 bar (−1.10 eV for O), so the growth that needs the least of that gas is taken, whether or not it is the best.", "At a charge of 0 the defect can capture an electron from the conduction-band bottom, which frees 1.89 eV. Its luminescence isn't settled, since the run at a charge of −1 with the atoms held didn't finish. This capture is at the level (0/−1), 1.53 eV above the valence-band top and 1.89 eV below the conduction-band bottom. That isn't among the levels above, since the state at a charge of 0 misses being stable by 0.46 eV where it comes nearest. In that state, one O atom nearby moves 1.4 Å, into the empty site, and then has 2 O at 1.27 to 1.34 Å, while 2 other O atoms move 0.9 to 1.1 Å towards the site.", "At a charge of −2 and −4 at least one starting structure didn't settle, or rearranged the whole cell, and is left out. At a charge of −4 or above, the vacancy's holes can bond the anions around it in many ways. So further starting structures brought those anions together, or moved one towards the empty site. The most promising new structures, if any, were also relaxed in r²SCAN, and count where it finds them clearly lower. A still lower one isn't ruled out. That near the valence-band top, and at so high a charge, (+2/+1) may not lie in the gap at all, given the error of the correction for the cell's size.", "The remaining notes are on the crystal's structure and ground state.", "Without spin–orbit coupling, a wide gap in r²SCAN of an oxide of Bi is typically within about 10% of the measured edge of absorption."], "on_the_method": {"known_error": "This sort of defect wasn't checked systematically, but donors' levels deeper than 0.1 eV were 0.4 eV from measured ones on average, and anion vacancies' 0.6 eV; formation energies were 0.5 eV off for Schottky and Frenkel pairs, nearly all in halides, and a like calculation of neutral oxygen vacancies was 0.8 eV off."}}, "run_times": {"this_property": ["Our DFT code, r²SCAN single point (80 atoms, 8 k-points): 13 s on 16 vCPUs (AMD EPYC).", "Our DFT code, HSE06 single point with band energies (80 atoms, 4 k-points, bands at 3 k-points): 6.7 min on 32 vCPUs (AMD EPYC).", "Our DFT code, r²SCAN single point with band energies (80 atoms, 16 k-points, bands at 4 k-points): 65 s on 16 vCPUs (Intel Xeon).", "Our DFT code, r²SCAN DFPT Γ-point phonons, permittivity and Born charges with their ground state (80 atoms, 18 k-points, further k-points of its own for the field's response): 21 min on 16 vCPUs (AMD EPYC).", "pydefect, finite-size charge corrections, 79 runs: 2 to 6 s each on 4 vCPUs, summing to 4.2 min.", "Its runs, timed or not, include those on the perfect crystal, and any on an element, but not those behind its hull of competing phases."]}}